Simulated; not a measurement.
{"formula": "Nb3Cr8Al", "space_group": "P3m1", "property": "Bader charges", "method": {"name": "r²SCAN, with Bader's analysis of the density", "program": "our DFT code", "known_error": "In our tests on over 100 crystals, our DFT code's and VASP's mean charges of an element differed by 0.01 e in the median, and by about 0.3 e at most, in perchlorates, where our DFT code's match a calculation with all the electrons."}, "notes": ["Sites are numbered by element in the order of the structure's list, and are given only where an element's atoms differ by 0.05 e or more.", "A Bader charge is not an oxidation state: in a salt it's usually smaller, and in an alloy it also counts how the atoms share the space.", "Our own script averages the atoms' charges, and gives any maximum of the density on a bond between two like atoms of a non-metal or metalloid to those atoms.", "Electrons between the atoms, as in an electride, count as an atom's unless the density has a maximum there.", "The remaining notes are on the crystal's structure and ground state.", "r²SCAN puts the magnetic metals Cr, Fe and Co too low in energy beside many of their compounds, so one that has been made can seem unstable, most of all where that element is among its competing phases."], "caution": "The crystal's structure or ground state is in some doubt; see the notes after the results.", "structure": {"cell": {"a": 4.846, "c": 7.955}, "sites": [["Nb", "1a", 0, 0, 0], ["Nb", "1a", 0, 0, 0.3828], ["Nb", "1b", "1/3", "2/3", 0.507], ["Cr", "1c", "2/3", "1/3", 0.4439], ["Cr", "1c", "2/3", "1/3", 0.9449], ["Cr", "3d", 0.4961, 0.5039, 0.1911], ["Cr", "3d", 0.8352, 0.1648, 0.6952], ["Al", "1b", "1/3", "2/3", 0.8792]], "relaxed_in": "r²SCAN", "starting_structure": "a calculated one from the Materials Project"}, "values": {"mean_charges_e": {"Nb": 0.76, "Cr": -0.4, "Al": 0.89}, "charges_of_unlike_sites_e": {"Nb1": 0.73, "Nb2": 0.8, "Nb3": 0.75, "Cr1": -0.4, "Cr2": -0.46, "Cr3": -0.36, "Cr4": -0.41}, "mean_basin_volumes_Å3": {"Nb": 14.8, "Cr": 13.3, "Al": 10.6}}, "ground_state": {"method": "r²SCAN", "program": "our DFT code", "energy_above_hull_meV_per_atom": 218, "magnetic_order": "ferromagnetic", "kind_of_order_is_decided_in_this_method": false}, "notes_on_the_results": {"notes": ["The remaining notes are on the crystal's structure and ground state.", "Another structure of this formula, one from the Materials Project in space group R3m, lies 23 meV per atom below the crystal.", "The magnetic order is undecided, since the lowest states are too close to rank with confidence. DFT often gives a metal weak moments that the real one lacks, so this one's may not be real."]}, "run_times": {"this_property": ["Our DFT code, r²SCAN single point with Bader charges (12 atoms, 700 k-points, spin-polarised): 3.8 min on 16 vCPUs (Intel Xeon)."]}}